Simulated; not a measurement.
{"formula": "ScCo2Sb", "space_group": "Fm-3m", "property": "optical response and colour of a metal", "method": {"name": "r²SCAN", "program": "dft", "known_error": "In our tests on 21 metals, its reflectance near 633 nm missed the measured one by 4 percentage points in the median, but by 19 to 28 in copper, TiN and AuAl₂, and in an earlier test by 38 in VN."}, "notes": ["The spectrum is that of independent particles, without local fields or spin–orbit coupling. The free electrons' damping isn't calculated, but taken as 0.1 eV. The transitions between bands are smeared by 0.1 eV, and their lifetimes, which would smooth peaks and dips, are left out.", "A reflectance is a flat surface's at normal incidence, and the colour is that of its mirror reflection in daylight. They and ε are means over polarisations. The film is free-standing and has that mean ε, and the sunlight is AM1.5G. The sphere is far smaller than the wavelength, and a value for a range is a mean over photon energy. The dip is the lowest clear local minimum from 390 to 750 nm, and its place is only rough.", "These are the figures of the magnetic order that is given, and can change much with that order. The plasma energy and colour can be far off if the moments are false.", "The lowest plasmon is taken as the first energy at which ε₁ rises through zero with an ε₂ under 2, or under 5 if that zero is sharp. The strongest peak of energy loss can lie far higher. Over 8 eV ε₁ often grazes zero, so the plasmon can be many eV wide, and another zero could have counted. Its energy hasn't been tested against measurement.", "The remaining notes are on the crystal's structure and ground state.", "r²SCAN puts the magnetic metals Cr, Fe and Co too low in energy beside many of their compounds, so one that has been made can seem unstable, most of all where that element is among its competing phases.", "r²SCAN can give a metal moments that are too large, or that the real one lacks, and can choose the wrong order."], "structure": {"cell": {"a": 6.182}, "sites": [["Sc", "4a", 0, 0, 0], ["Co", "8c", 0.25, 0.25, 0.25], ["Sb", "4b", 0.5, 0.5, 0.5]], "relaxed_in": "r²SCAN", "starting_structure": "a calculated one from the Alexandria database"}, "values": {"unscreened_plasma_energy_of_free_electrons_eV": 2.8, "lowest_plasmon_eV": 18.0, "interband_onset_eV": null, "reflectance_percent": {"450 nm": 47, "550 nm": 57, "633 nm": 52, "650 nm": 51}, "permittivity_at_633_nm": {"ε1": 28, "ε2": 21}, "dip_in_reflectance": {"wavelength_nm": 410, "reflectance_percent": 46}, "interband_ε2": {"0.5 eV": 7.6, "0.75 eV": 6.5, "1 eV": 4.8, "1.25 eV": 5.1, "1.5 eV": 9.0, "2 eV": 23, "3 eV": 17, "5 eV": 8.9}, "colour_CIELAB": {"L*": 79, "a*": -4, "b*": 8, "C*": 9}, "sunlight_absorbed_by_an_opaque_piece_percent": 53, "daylight_through_a_10_nm_film_percent": 14, "absorption_of_a_small_sphere_in_water_um2_per_um3": {"400 to 700 nm": 8.7, "700 to 1350 nm": 1.8}, "mean_interband_ε2_from_800_to_2500_nm": 6.2}, "ground_state": {"method": "r²SCAN", "program": "dft", "energy_above_hull_meV_per_atom": 144, "magnetic_order": "ferromagnetic"}, "notes_on_the_results": {"notes": ["The mean ε₁ first rises through zero at 0.59 eV, but with an ε₂ of 11 that is too damped to count as a plasmon. The lowest zero that is sharp, or has little loss, is the plasmon at 18.00 eV.", "Up to 8 eV, the mean ε₂ of the transitions between bands has local peaks of 34 at 2.2 eV, 23 at 3.5 eV and 10 at 6.3 eV. It is already over 1 at 0.3 eV, the lowest energy that is looked at, so no onset is given. A clear window, in which it stays under 1 just above the plasmon, is looked for only where the plasmon lies under 5 eV.", "Between 0.5 and 5 eV, a small sphere of it in water absorbs with its most prominent peak at 0.59 eV, where its cross-section for each volume is 5.3 μm² per μm³ and ε is −0.22 + 11i. By 5 eV that cross-section has risen further, to 56. The sphere's plasmon needs ε₁ near −3.5 and a small ε₂."]}, "run_times": {"this_property": ["r²SCAN single point with independent-particle optics (4 atoms, 15×15×15 k-mesh, 66 bands, k·p interpolation between the k-points, spin-polarised): 72 s on 4 vCPUs (AMD EPYC)."]}}